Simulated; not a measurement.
{"formula": "CaHfGeO5", "space_group": "C2/c", "property": "Seebeck coefficient against doping and temperature", "of": {"carriers": "electrons"}, "method": {"name": "Boltzmann equation at a constant relaxation time, on HSE06's bands with spin–orbit coupling, as our own script fitted them to its levels and r²SCAN's", "program": "The DFT code and BoltzTraP2 26.3.1", "known_error": "In our only tests with gaps over 1 eV in r²SCAN, on three oxides and TiCoSb, whose gaps reach 2.2 eV, it fell short of all 14 measured coefficients, typically by a third."}, "notes": ["BoltzTraP2 interpolated the bands from 345 k-points that symmetry leaves distinct, and misses further points near the edges by about 3 meV.", "Each mass is that of one parabolic band with as many electrons and the same conductivity or Seebeck coefficient.", "The values without an axis are for grains of all orientations side by side. In so low a symmetry the axes are the conductivity's principal ones, which are found anew at each doping and temperature.", "While one sign of carrier conducts, the coefficient depends on how the relaxation time changes with energy, and not on its length. The second set of values has scattering in proportion to the density of states, which in doped crystals missed measurements by more, nearly always falling short, and sometimes had the wrong sign.", "The highest power factor is sought among the dopings of 10¹⁷ to 10²¹ per cm³ that give the coefficient the carriers' own sign, and leave the Fermi level within 0.5 eV of the gap.", "Doping only moves the Fermi level in the static crystal's bands, which is crude at 10²¹ per cm³. Phonon drag and polarons are left out, and whether the crystal can be so doped or so heated isn't calculated.", "The remaining notes are on the crystal's structure and ground state.", "The gap in r²SCAN is typically 20 to 30% too narrow, by our tests."], "caution": "Some of these results are doubtful; see the notes after them.", "values": {"net_doping_per_cm3": [1e+18, 1e+19, 1e+20, 1e+21], "seebeck_coefficient_microvolt_per_K": {"300 K": [-387, -198, -61, null], "600 K": [-478, -283, -114, null], "900 K": [-532, -336, -155, null]}, "seebeck_coefficient_with_scattering_by_density_of_states_microvolt_per_K": {"300 K": [-338, -155, -37, null], "600 K": [-427, -234, -75, null], "900 K": [-479, -283, -108, null]}, "seebeck_coefficient_by_axis_microvolt_per_K": {"best conducting": {"300 K": [-387, -198, -62, null], "600 K": [-478, -283, -114, null], "900 K": [-532, -336, -155, null]}, "second": {"300 K": [-387, -198, -61, null], "600 K": [-478, -283, -114, null], "900 K": [-532, -335, -154, null]}, "third": {"300 K": [-388, -198, -62, null], "600 K": [-478, -283, -114, null], "900 K": [-532, -336, -155, null]}}, "conductivity_over_relaxation_time_1e18_per_ohm_m_s": {"300 K": [0.063, 0.62, 5.8, null], "600 K": [0.06, 0.6, 5.7, null], "900 K": [0.058, 0.58, 5.5, null]}, "conductivity_over_relaxation_time_by_axis_1e18_per_ohm_m_s": {"best conducting": {"300 K": [0.069, 0.69, 6.4, null], "600 K": [0.067, 0.66, 6.3, null], "900 K": [0.064, 0.64, 6.1, null]}, "second": {"300 K": [0.064, 0.63, 5.9, null], "600 K": [0.061, 0.6, 5.7, null], "900 K": [0.058, 0.58, 5.5, null]}, "third": {"300 K": [0.056, 0.56, 5.2, null], "600 K": [0.054, 0.53, 5.1, null], "900 K": [0.052, 0.51, 4.9, null]}}, "fermi_level_above_the_conduction_band_bottom_eV": {"300 K": [-0.05, 0.02, 0.17, null], "600 K": [-0.16, -0.03, 0.15, null], "900 K": [-0.29, -0.1, 0.13, null]}, "conductivity_mass_in_electron_masses": {"300 K": [0.45, 0.45, 0.48, null], "600 K": [0.47, 0.47, 0.5, null], "900 K": [0.49, 0.49, 0.51, null]}, "seebeck_mass_in_electron_masses": {"300 K": [0.44, 0.44, 0.45, null], "600 K": [0.44, 0.44, 0.45, null], "900 K": [0.45, 0.45, 0.46, null]}, "highest_power_factor_over_relaxation_time_1e10_W_per_m_K2_s": {"300 K": 2.7, "600 K": 7.5, "900 K": 13}, "doping_at_that_power_factor_per_cm3": {"300 K": 3e+19, "600 K": 7e+19, "900 K": 1e+20}, "seebeck_coefficient_at_that_power_factor_microvolt_per_K": {"300 K": -130, "600 K": -135, "900 K": -139}, "gap_of_these_bands_eV": 5.61}, "structure": {"cell": {"a": 6.829, "b": 9.104, "c": 7.44, "beta": 113.41}, "sites": [["Ca", "4e", 0, 0.3295, 0.25], ["Hf", "4a", 0, 0, 0], ["Ge", "4e", 0, 0.6788, 0.25], ["O", "4e", 0, 0.0838, 0.25], ["O", "8f", 0.1112, 0.2104, 0.6212], ["O", "8f", 0.1796, 0.4425, 0.9179]], "relaxed_in": "r²SCAN", "starting_structure": "a calculated one from the Alexandria database"}, "ground_state": {"method": "r²SCAN", "program": "dft", "energy_above_hull_meV_per_atom": 0, "magnetic_order": "none"}, "notes_on_the_results": {"notes": ["The bands are r²SCAN's, corrected by a fit to HSE06's own levels at 40 k-points. Near the edges the fit misses a point that is left out of it by about 2 meV, on average.", "The bands have a gap of 5.61 eV, against a gap of 4.51 eV in r²SCAN with spin–orbit coupling.", "Within 0.3 eV of their bottom, the conduction bands have minima at Γ (one valley).", "A null Seebeck coefficient at one doping is where the Fermi level would lie over 0.5 eV beyond the gap, which wasn't calculated."]}, "run_times": {"this_property": ["r²SCAN+SOC single point with band energies, 7 runs (16 atoms, 45 k-points): from 13 s (bands at 10 k-points) to 52 s (bands at 83 k-points) on 16 vCPUs (AMD EPYC), summing to 3.5 min.", "Gaussian-process model of a hybrid's correction to the bands, 3 runs: 3 s each on 4 vCPUs (Intel Xeon), summing to 9 s.", "HSE06+SOC single point with band energies, 3 runs (16 atoms, 3×3×3 k-mesh, light settings): from 97 s (bands at 9 k-points) to 1.7 min (bands at 12 k-points) on 16 vCPUs (AMD EPYC), summing to 5.0 min.", "BoltzTraP2, band interpolation and Boltzmann transport (16 atoms, 11 bands, 345 irreducible k-points): 7 s on 4 vCPUs (Intel Xeon).", "BoltzTraP2, band interpolation and search for valleys (16 atoms, 11 bands, 345 irreducible k-points): 3 s on 4 vCPUs (Intel Xeon).", "Together these used 2.3 vCPU-hours."]}}